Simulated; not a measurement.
{"formula": "Sr2GeSe4", "space_group": "Ama2", "property": "band gap", "method": {"name": "HSE06, without phonons or spin–orbit coupling, but for the values that name the coupling", "program": "dft", "known_error": "In our tests on 150 semiconductors to which it gave 1 to 4 eV, HSE06 missed the measured gap by 0.3 eV on average, and was up to about 1 eV too narrow in ionic ones."}, "notes": ["In our tests on 16 gaps under 4 eV, HSE06 with the coupling was 0.2 eV narrower than measured on average, and it can be 1 eV narrower in an ionic crystal.", "Coordinates of k are in the reciprocal axes of the conventional cell."], "structure": {"cell": {"a": 10.279, "b": 10.539, "c": 7.425}, "sites": [["Sr", "4a", 0, 0, 0], ["Sr", "4b", 0.25, 0.1922, 0.4463], ["Ge", "4b", 0.25, 0.2751, 0.9645], ["Se", "4b", 0.25, 0.0765, 0.8127], ["Se", "4b", 0.25, 0.4314, 0.7354], ["Se", "8c", 0.0604, 0.2827, 0.1443]], "relaxed_in": "r²SCAN+rVV10", "starting_structure": "a measured one from the Crystallography Open Database"}, "values": {"band_gap_eV": 2.7, "gap_type": "direct", "valence_top_at": "zone-boundary point k = (0, 1, 0)", "conduction_bottom_at": "zone-boundary point k = (0, 1, 0)", "least_direct_gap_eV": 2.7, "band_gap_with_spin_orbit_eV": 2.63}, "measured": ["Measured: band gap 2.0 eV (optical)."], "ground_state": {"method": "r²SCAN+rVV10", "program": "dft", "energy_above_hull_meV_per_atom": 0, "band_gap_eV": 2.12, "magnetic_order": "none"}, "notes_on_the_results": {"notes": ["The gap with spin–orbit coupling is HSE06's, less the 0.07 eV that the coupling takes from the gap in r²SCAN on this structure."]}, "run_times": {"this_property": ["HSE06 single point with band energies (14 atoms, 32 k-points, bands at 1 k-point): 2.8 min on 16 vCPUs (Intel Xeon).", "r²SCAN single point, 2 runs (14 atoms): 11 s (32 k-points) and 21 s (96 k-points) on 4 vCPUs (AMD EPYC).", "r²SCAN single point with band energies (14 atoms, 32 k-points, bands at 54 k-points): 17 s on 16 vCPUs (AMD EPYC).", "r²SCAN single point with band energies (14 atoms, 32 k-points, bands at 8 k-points): 16 s on 4 vCPUs (AMD EPYC).", "r²SCAN+SOC single point with band energies (14 atoms, 32 k-points, with a search for the band edges): 5.0 min on 16 vCPUs (AMD EPYC).", "Together these used 2.2 vCPU-hours.", "Of these, the runs added for a study of the band edges with spin–orbit coupling used 88 vCPU-minutes."]}}